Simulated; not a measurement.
{"formula": "C18H10N2O", "space_group": "P-1", "property": "band gap", "method": {"name": "HSE06, without phonons or spin–orbit coupling, but for the values that name the coupling", "program": "dft", "known_error": ""}, "notes": ["Coordinates of k are in the reciprocal axes of the conventional cell."], "values": {"band_gap_eV": 2.55, "gap_type": "direct", "valence_top_at": "zone-boundary point k = (0.5, 0.5, 0.5)", "conduction_bottom_at": "zone-boundary point k = (0.5, 0.5, 0.5)", "least_direct_gap_eV": 2.55, "band_gap_with_spin_orbit_eV": 2.55}, "structure": {"cell": {"a": 7.199, "b": 9.308, "c": 9.857, "alpha": 76.83, "beta": 74.96, "gamma": 85.72}, "sites": [["C", "2i", 0.0558, 0.3682, 0.2382], ["C", "2i", 0.0703, 0.5407, 0.6824], ["C", "2i", 0.0878, 0.3899, 0.7471], ["C", "2i", 0.1038, 0.2194, 0.2872], ["C", "2i", 0.1649, 0.4292, 0.0981], ["C", "2i", 0.1842, 0.5879, 0.5359], ["C", "2i", 0.2011, 0.7345, 0.4555], ["C", "2i", 0.1985, 0.2922, 0.6752], ["C", "2i", 0.2133, 0.0916, 0.8853], ["C", "2i", 0.2338, 0.1381, 0.7367], ["C", "2i", 0.2593, 0.9475, 0.9435], ["C", "2i", 0.2887, 0.479, 0.4672], ["C", "2i", 0.2995, 0.0372, 0.648], ["C", "2i", 0.3122, 0.7677, 0.3159], ["C", "2i", 0.3265, 0.8479, 0.8549], ["C", "2i", 0.3454, 0.8935, 0.7074], ["C", "2i", 0.3981, 0.5116, 0.3256], ["C", "2i", 0.4085, 0.6561, 0.2498], ["H", "2i", 0.0102, 0.3491, 0.8574], ["H", "2i", 0.128, 0.8241, 0.502], ["H", "2i", 0.1662, 0.1688, 0.9552], ["H", "2i", 0.2426, 0.9134, 0.0586], ["H", "2i", 0.3244, 0.8823, 0.2599], ["H", "2i", 0.3117, 0.071, 0.5334], ["H", "2i", 0.3622, 0.7351, 0.9007], ["H", "2i", 0.3964, 0.8164, 0.6377], ["H", "2i", 0.4748, 0.4239, 0.2771], ["H", "2i", 0.4951, 0.6812, 0.1399], ["O", "2i", 0.2911, 0.3342, 0.5352], ["N", "2i", 0.1531, 0.0976, 0.3204], ["N", "2i", 0.2575, 0.4783, 0.9836]], "relaxed_in": "r²SCAN+rVV10", "starting_structure": "a measured one from the Crystallography Open Database"}, "ground_state": {"method": "r²SCAN+rVV10", "program": "dft", "energy_above_hull_meV_per_atom": 280, "band_gap_eV": 1.99, "magnetic_order": "none"}, "notes_on_the_results": {"notes": ["The conduction bands are as low at a point near k = (0.33, 0.45, 0.16), to within 0.01 eV.", "Spin–orbit coupling doesn't change the gap in r²SCAN on this structure, and so is taken not to change HSE06's.", "The remaining notes are on the crystal's structure and ground state.", "Its volume ends 7% smaller than in the measured structure from which it began. The calculation leaves out thermal and zero-point expansion."]}, "run_times": {"this_property": ["HSE06 single point with band energies (62 atoms, 18 k-points, bands at 7 k-points): 75 s on 32 vCPUs (Intel Xeon).", "r²SCAN single point, 2 runs (62 atoms): 12 s (18 k-points) and 16 s (72 k-points) on 16 vCPUs.", "r²SCAN single point with band energies, 3 runs (62 atoms, 18 k-points): from 13 s (bands at 15 k-points) to 44 s (bands at 77 k-points) on 16 vCPUs (Intel Xeon), summing to 87 s.", "r²SCAN+SOC single point with band energies (62 atoms, 18 k-points, with a search for the band edges over many further k-points): 33 s on 16 vCPUs (Intel Xeon).", "Together these used 79 vCPU-minutes.", "Of these, the runs added for a study of the band edges with spin–orbit coupling (methods run: r²SCAN, r²SCAN+SOC) used 39 vCPU-minutes.", "A calculation may also rest on runs that weren't added for it."]}}